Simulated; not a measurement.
{"formula": "Ti2InC", "space_group": "P6_3/mmc", "property": "the elastic constants, and the bulk, shear and Young's moduli", "method": {"name": "small strains, starting from the crystal as relaxed in r²SCAN", "program": "VASP 6.6.1", "run_in": "r²SCAN", "as_run": ["VASP strained the relaxed crystal, in r²SCAN."], "in_general": "The cell is strained slightly along each independent direction, its atoms are relaxed, and the elastic constants are read from the stresses, in the ground state's own method and magnetic order. The moduli are Hill's means for a dense polycrystal at 0 K. They say how a perfect crystal gives at first, and nothing of when it yields or breaks. Our DFT code, VASP or ABINIT gives the forces and stresses, and our own scripts fit the constants to them. Outside our DFT code they also relax the atoms, and they correct VASP's stress for its cutoff."}, "notes": ["VASP strained the relaxed crystal, in r²SCAN."], "structure": {"cell": {"a": 3.132, "c": 14.141}, "sites": [["Ti", "4f", "1/3", "2/3", 0.5785], ["In", "2c", "1/3", "2/3", 0.25], ["C", "2a", 0, 0, 0]], "relaxed_in": "r²SCAN", "starting_structure": "a calculated one from the Materials Project"}, "values": {"bulk_modulus_in_GPa": 138, "shear_modulus_in_GPa": 106, "Young's_modulus_in_GPa": 253}, "notes_on_the_results": {"notes": ["Elastic constants in GPa (atoms relaxed under strains of about 2%, x along a and y in the plane of a and b): C₁₁ = 305, C₁₂ = 71.0, C₁₃ = 56.9, C₃₃ = 264, C₄₄ = 92.8.", "A polycrystal, by Hill's mean: bulk modulus 138 GPa, shear modulus 106 GPa, Young's modulus 253 GPa, Poisson's ratio 0.19."]}, "run_times": {"this_calculation": ["The learned potential PET-OMat, finite-difference Hessian to precondition DFT's relaxation, 4 runs (8 atoms): 8 to 10 s each on 4 vCPUs (AMD EPYC), summing to 37 s.", "VASP, r²SCAN relaxation in a fixed cell for the elastic constants, 2 runs (8 atoms, 2,420 k-points, 3 steps): 16 to 18 min each on 16 vCPUs (AMD EPYC).", "VASP, r²SCAN relaxation in a fixed cell for the elastic constants, 2 runs (8 atoms, 2,420 k-points, 3 steps): 45 min to 1.8 h each on 32 vCPUs (AMD EPYC).", "Together these used 91 vCPU-hours."]}}